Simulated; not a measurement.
{"series": "A surface atom hands back one end group and leaves with two (the surface: Si(100)-(2×1), with one X on each dimer atom; the site: 1; the atom's end groups: X₃; the atom's bonds to the solid: 1; the earlier steps: 2 × X₂; the reacting element: Ge; the group that moves: X)", "what_changes": "the halogen X", "about": "These values are gathered from the members' own records, and the series may have further members that aren't given here. A pair of members is compared in the methods that have both. The methods disagree on it if two put it in opposite orders, each by more than any stated margin, and it's otherwise too close to tell if one is within that margin. Signs are counted likewise. A percentage is null where the mean size is within the margin. Agreement between methods doesn't show that they're right.", "quantities": [{"quantity": "the barrier from the lowest earlier minimum on the surface to the saddle, in eV", "methods_and_checks": ["Plane-wave PAW DFT on slabs in the DFT code, with no zero-point terms. A learned potential proposed the structures, r²SCAN+rVV10 converged them, and any other method is a single point on those. Against seven measured activation energies of eliminations from silanes, halodisilanes and germanes in the gas, r²SCAN+rVV10 with zero-point terms was off by 0.18 eV on average (8%), and missed our mark on the changes between like reactions (0.28 eV off, or about 100% of their mean size). On those molecules ωB97M-V (7%) and CCSD(T) (5%) met our marks. Taking SiF₂, SiCl₂, GeCl₂ or GeBr₂ out of a whole dimer on a perfect (100) terrace needed about twice the energy that their measured desorption temperatures imply (2.1 eV or 93% more, for an assumed prefactor of 10¹⁴ per second), which missed our mark, so a real face probably loses them by another route. RPBE has no dispersion term, so can put a state that dispersion binds, as it does a large adsorbed molecule, far too high. The methods' agreement is therefore also counted without it. A value “on a cluster” is a hybrid's on the slab, corrected to the named method on a cluster that is cut from it, and so isn't independent of that hybrid's."], "members": [{"member": "F", "note": "Earlier steps left its group in a pit, and the value includes the relief of any strain there.", "r²SCAN+rVV10": 1.17, "CCSD(T) on a cluster": 1.35, "HSE06-D3(BJ)": 1.2, "rev-vdW-DF2": 0.93, "RPBE": 0.83, "ωB97M-V": 1.2}, {"member": "Cl", "note": "Its own record lists a doubt. On its path the group first parts from its back bond, and only then hands over its Cl. Earlier steps left its group in a pit, and the value includes the relief of any strain there. Its layer is crowded, and the value includes that strain or its relief.", "r²SCAN+rVV10": 0.27, "HSE06-D3(BJ)": 0.22, "rev-vdW-DF2": 0.26, "RPBE": 0.39, "ωB97M-V on a cluster": 0.17}], "agreement": {"margin": 0.03, "all methods but CCSD(T) on a cluster and RPBE and ωB97M-V on a cluster": {"on_each_member's_sign": {"agree": 2, "disagree": 0}, "on_each_pair's_order": {"agree": 1, "disagree": 0}}, "all methods": {"on_each_member's_sign": {"agree": 2, "disagree": 0}, "on_each_pair's_order": {"agree": 1, "disagree": 0}}, "HSE06-D3(BJ) against r²SCAN+rVV10": {"on_each_member's_sign": {"agree": 2, "disagree": 0}, "on_each_pair's_order": {"agree": 1, "disagree": 0}, "mean_difference": -0.01, "mean_absolute_difference_as_percent_of_the_mean_size": 5.6, "mean_absolute_difference_in_changes_between_members_as_percent_of_their_mean_size": 8.9}, "rev-vdW-DF2 against r²SCAN+rVV10": {"on_each_member's_sign": {"agree": 2, "disagree": 0}, "on_each_pair's_order": {"agree": 1, "disagree": 0}, "mean_difference": -0.125, "mean_absolute_difference_as_percent_of_the_mean_size": 17.4, "mean_absolute_difference_in_changes_between_members_as_percent_of_their_mean_size": 25.6}, "RPBE against r²SCAN+rVV10": {"on_each_member's_sign": {"agree": 2, "disagree": 0}, "on_each_pair's_order": {"agree": 1, "disagree": 0}, "mean_difference": -0.11, "mean_absolute_difference_as_percent_of_the_mean_size": 31.9, "mean_absolute_difference_in_changes_between_members_as_percent_of_their_mean_size": 51.1}}}, {"quantity": "the largest rise on the whole way from the reactants to the products, any desorption included, in eV", "methods_and_checks": ["Plane-wave PAW DFT on slabs in the DFT code, with no zero-point terms. A learned potential proposed the structures, r²SCAN+rVV10 converged them, and any other method is a single point on those. Against seven measured activation energies of eliminations from silanes, halodisilanes and germanes in the gas, r²SCAN+rVV10 with zero-point terms was off by 0.18 eV on average (8%), and missed our mark on the changes between like reactions (0.28 eV off, or about 100% of their mean size). On those molecules ωB97M-V (7%) and CCSD(T) (5%) met our marks. Taking SiF₂, SiCl₂, GeCl₂ or GeBr₂ out of a whole dimer on a perfect (100) terrace needed about twice the energy that their measured desorption temperatures imply (2.1 eV or 93% more, for an assumed prefactor of 10¹⁴ per second), which missed our mark, so a real face probably loses them by another route. RPBE has no dispersion term, so can put a state that dispersion binds, as it does a large adsorbed molecule, far too high. The methods' agreement is therefore also counted without it. A value “on a cluster” is a hybrid's on the slab, corrected to the named method on a cluster that is cut from it, and so isn't independent of that hybrid's."], "members": [{"member": "F", "note": "Earlier steps left its group in a pit, and the value includes the relief of any strain there.", "r²SCAN+rVV10": 1.17, "CCSD(T) on a cluster": 1.35, "HSE06-D3(BJ)": 1.2, "rev-vdW-DF2": 0.93, "RPBE": 0.83, "ωB97M-V": 1.2}, {"member": "Cl", "note": "Its own record lists a doubt. On its path the group first parts from its back bond, and only then hands over its Cl. Earlier steps left its group in a pit, and the value includes the relief of any strain there. Its layer is crowded, and the value includes that strain or its relief.", "r²SCAN+rVV10": 0.36, "HSE06-D3(BJ)": 0.48, "rev-vdW-DF2": 0.32, "RPBE": 0.39, "ωB97M-V on a cluster": 0.44}], "agreement": {"margin": 0.03, "all methods but CCSD(T) on a cluster and RPBE and ωB97M-V on a cluster": {"on_each_member's_sign": {"agree": 2, "disagree": 0}, "on_each_pair's_order": {"agree": 1, "disagree": 0}}, "all methods": {"on_each_member's_sign": {"agree": 2, "disagree": 0}, "on_each_pair's_order": {"agree": 1, "disagree": 0}}, "HSE06-D3(BJ) against r²SCAN+rVV10": {"on_each_member's_sign": {"agree": 2, "disagree": 0}, "on_each_pair's_order": {"agree": 1, "disagree": 0}, "mean_difference": 0.075, "mean_absolute_difference_as_percent_of_the_mean_size": 9.8, "mean_absolute_difference_in_changes_between_members_as_percent_of_their_mean_size": 11.1}, "rev-vdW-DF2 against r²SCAN+rVV10": {"on_each_member's_sign": {"agree": 2, "disagree": 0}, "on_each_pair's_order": {"agree": 1, "disagree": 0}, "mean_difference": -0.14, "mean_absolute_difference_as_percent_of_the_mean_size": 18.3, "mean_absolute_difference_in_changes_between_members_as_percent_of_their_mean_size": 24.7}, "RPBE against r²SCAN+rVV10": {"on_each_member's_sign": {"agree": 2, "disagree": 0}, "on_each_pair's_order": {"agree": 1, "disagree": 0}, "mean_difference": -0.155, "mean_absolute_difference_as_percent_of_the_mean_size": 24.2, "mean_absolute_difference_in_changes_between_members_as_percent_of_their_mean_size": 45.7}}}, {"quantity": "the reaction energy, in eV", "methods_and_checks": ["Plane-wave PAW DFT on slabs in the DFT code, with no zero-point terms. A learned potential proposed the structures, r²SCAN+rVV10 converged them, and any other method is a single point on those. Against seven measured activation energies of eliminations from silanes, halodisilanes and germanes in the gas, r²SCAN+rVV10 with zero-point terms was off by 0.18 eV on average (8%), and missed our mark on the changes between like reactions (0.28 eV off, or about 100% of their mean size). On those molecules ωB97M-V (7%) and CCSD(T) (5%) met our marks. Taking SiF₂, SiCl₂, GeCl₂ or GeBr₂ out of a whole dimer on a perfect (100) terrace needed about twice the energy that their measured desorption temperatures imply (2.1 eV or 93% more, for an assumed prefactor of 10¹⁴ per second), which missed our mark, so a real face probably loses them by another route. RPBE has no dispersion term, so can put a state that dispersion binds, as it does a large adsorbed molecule, far too high. The methods' agreement is therefore also counted without it. A value “on a cluster” is a hybrid's on the slab, corrected to the named method on a cluster that is cut from it, and so isn't independent of that hybrid's."], "members": [{"member": "F", "note": "Earlier steps left its group in a pit, and the value includes the relief of any strain there.", "r²SCAN+rVV10": 0.63, "CCSD(T) on a cluster": 0.48, "HSE06-D3(BJ)": 0.53, "rev-vdW-DF2": 0.12, "RPBE": -0.67, "ωB97M-V": 0.37}, {"member": "Cl", "note": "Its own record lists a doubt. On its path the group first parts from its back bond, and only then hands over its Cl. Earlier steps left its group in a pit, and the value includes the relief of any strain there. Its layer is crowded, and the value includes that strain or its relief.", "r²SCAN+rVV10": -0.34, "HSE06-D3(BJ)": -0.25, "rev-vdW-DF2": -0.6, "RPBE": -1.99, "ωB97M-V on a cluster": -0.5}], "agreement": {"margin": 0.03, "all methods but CCSD(T) on a cluster and RPBE and ωB97M-V on a cluster": {"on_each_member's_sign": {"agree": 2, "disagree": 0}, "on_each_pair's_order": {"agree": 1, "disagree": 0}}, "all methods": {"on_each_member's_sign": {"agree": 1, "disagree": 1}, "on_each_pair's_order": {"agree": 1, "disagree": 0}}, "HSE06-D3(BJ) against r²SCAN+rVV10": {"on_each_member's_sign": {"agree": 2, "disagree": 0}, "on_each_pair's_order": {"agree": 1, "disagree": 0}, "mean_difference": -0.005, "mean_absolute_difference_as_percent_of_the_mean_size": 19.6, "mean_absolute_difference_in_changes_between_members_as_percent_of_their_mean_size": 19.6}, "rev-vdW-DF2 against r²SCAN+rVV10": {"on_each_member's_sign": {"agree": 2, "disagree": 0}, "on_each_pair's_order": {"agree": 1, "disagree": 0}, "mean_difference": -0.385, "mean_absolute_difference_as_percent_of_the_mean_size": 79.4, "mean_absolute_difference_in_changes_between_members_as_percent_of_their_mean_size": 25.8}, "RPBE against r²SCAN+rVV10": {"on_each_member's_sign": {"agree": 1, "disagree": 1}, "on_each_pair's_order": {"agree": 1, "disagree": 0}, "mean_difference": -1.48, "mean_absolute_difference_as_percent_of_the_mean_size": 304.1, "mean_absolute_difference_in_changes_between_members_as_percent_of_their_mean_size": 36.1}}}]}